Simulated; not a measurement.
{"property": "XPS core-level shifts at a defect", "host": "monoclinic HfO₂", "formula": "HfO2", "space_group": "P2_1/c", "defect": "Si on a site of Hf next to Si on a site of Hf", "symbol": "Si_Hf–Si_Hf(0)", "charge": 0, "series": ["Core-level shifts of Si in monoclinic HfO₂", "Core-level shifts of the host's atoms around a guest on a site of Hf next to Si on a site of Hf in monoclinic HfO₂"], "method": "Every value is calculated by DFT, and not measured, in the plane-wave PAW program VASP 6.6.1. The cell has 144 sites, on a lattice from r²SCAN in our DFT code, with one mean-value k-point, a cutoff of 410 eV and the PAW files Hf_sv_GW, O and Si_GW. The start is the lowest state of this charge in an earlier search of many sites, shapes and spins, in r²SCAN and HSE06. Its relaxation is in the meta-GGA r²SCAN, as a closed shell. That state's bonds, charges and core levels are used to choose at most three atoms, within 5.5 Å of the defect. On that structure, r²SCAN, the screened hybrid HSE06 and the GGA PBEsol give each one's binding energy as the difference of two total energies (ΔSCF), without and with a whole core hole. Its electron leaves the cell, the valence electrons relax, and the atoms and the other core electrons are held. The hole has no spin, and there is no spin–orbit coupling. Such an energy holds a constant of the PAW file, so only its shift is given, from a reference in the same supercell. Our own code aligns each cell with the perfect one by its far atoms' core levels, and takes out the potential of a charged defect's images, as Kumagai and Oba's point charges (Phys. Rev. B 89, 195205) in the crystal's calculated static permittivity. Bader charges are from critic2, with the smooth valence density summed in the whole density's basins, so they can differ from all-electron ones. The warm-ups start from neutral atoms' density, which in a charged cell draws a harmless warning from VASP's mixer (BRMIX).", "definitions": "A positive shift is to a higher binding energy. It's that between two peaks of one sample, with one Fermi level, in the limit of few defects. A defect that moves the Fermi level also moves all the peaks together, which isn't counted. A charged defect's own potential is counted, with no screening by free carriers or by a nearby defect of the other sign. The initial-state part is from the Kohn–Sham core level in the ground state, and the screening part is the rest, which is negative where the electrons screen the hole better than at the reference. The final state is the one that an SCF with a closed shell reached, and there are no satellites, widths or intensities. Few atoms lie beside a dilute defect, so a shift doesn't show that its peak could be seen. A small v is a vacancy.", "lab_check": "This method missed its lab check, whose mark was a mean miss of 25%. On 36 shifts of a host's atom with one or two known bonds changed, r²SCAN's mean miss was 0.63 eV, or 56% of the measured shifts' mean size (59% in HSE06 and 52% in PBEsol). Of the 34 that were measured at 0.3 eV or more, it gave 33 the right sign and 1 almost no shift, but it gave the smaller shift of Si–H in silicon the wrong sign. All are lines of O, C, Si, Ge or As, so no metal's line was checked, and none was measured at a lone defect in a bulk crystal. They are of the same bond at a surface, at an interface or in a film, where its strain, screening and charge differ. Our shift was too large in 13 of the 14 where our defect was charged (mostly O–H), and too small in 15 of the 22 where it was neutral. On 6 shifts between two forms of a guest, mostly in heavily doped or implanted samples, r²SCAN's mean miss was 2.55 eV (89%), with every sign right. Most of that miss is from two shifts in SiO₂ between forms of opposite charge, which it made about 2.5 times too large.", "known_error": "In our tests in r²SCAN, a cell about twice as large moved 35 shifts at 16 charged defects by a mean 0.02 eV (1.5% of their mean size) and at most 0.08, and 12 shifts at 6 neutral ones by a mean 0.04 eV (6%) and at most 0.15, at a deep defect in silicon. A cutoff of 600 eV with harder PAW files for the light elements moved 20 shifts by a mean 0.01 eV (0.7%). Like atoms' core levels in the perfect cells differ by up to 0.04 eV, and mostly by under 0.01, so a shift of under 0.1 eV means little. Searching 61 defects again, with three times the random moves, found a lower state at 7 of their 183 stable charges (4%).", "notes": ["In our tests on a few gas molecules, the frozen core of this PAW file for Si made Si 2p shifts about 10% larger than all-electron ΔSCF's in PySCF with bonds to F or Cl, and about 20% with bonds to O."], "lines": [{"line": "Si 2p", "atom": "Si1", "which": "the defect's own Si", "neighbours_in_r²SCAN": "4 O at 1.65 to 1.72 Å", "Bader_charge_in_r²SCAN_e": 3.16, "against": "the line of Si_Hf(0) in the same crystal", "shift_eV": {"r²SCAN": -0.15, "HSE06": -0.17, "PBEsol": -0.15}, "agreement_between_methods": "The three methods agree on the sign. They span 0.02 eV, or 13% of their mean size.", "parts_in_r²SCAN_eV": {"initial_state": -0.2, "screening": 0.05}, "alignment_and_images_included_in_r²SCAN_eV": -0.07, "reference_sites_in_r²SCAN": [{"neighbours": "4 O at 1.64 to 1.73 Å", "Bader_charge_e": 3.15}]}, {"line": "Si 2p", "atom": "Si2", "which": "the defect's own Si", "neighbours_in_r²SCAN": "5 O at 1.72 to 1.91 Å", "Bader_charge_in_r²SCAN_e": 3.18, "against": "the line of Si_Hf(0) in the same crystal", "shift_eV": {"r²SCAN": -0.03, "HSE06": -0.05, "PBEsol": -0.04}, "agreement_between_methods": "The three methods agree that it's within 0.1 eV of zero. They span 0.02 eV.", "parts_in_r²SCAN_eV": {"initial_state": 0.13, "screening": -0.16}, "alignment_and_images_included_in_r²SCAN_eV": -0.07, "reference_sites_in_r²SCAN": [{"neighbours": "4 O at 1.64 to 1.73 Å", "Bader_charge_e": 3.15}]}, {"line": "O 1s", "atom": "O5", "which": "the O whose bonds the defect changes most, or one of several such, which is on or near a site of its own, 1.7 Å from the nearest part of the defect", "neighbours_in_r²SCAN": "1 Si at 1.68 Å and 2 Hf at 2.33 to 2.53 Å", "Bader_charge_in_r²SCAN_e": -1.52, "against": "the line of O on the same kind of site in the perfect crystal", "shift_eV": {"r²SCAN": 0.33, "HSE06": 0.27, "PBEsol": 0.25}, "shift_from_the_mean_line_of_all_its_sites_eV": {"r²SCAN": 0.57, "HSE06": 0.53, "PBEsol": 0.49}, "agreement_between_methods": "The three methods agree on the sign. They span 0.08 eV, or 28% of their mean size.", "parts_in_r²SCAN_eV": {"initial_state": 0.14, "screening": 0.19}, "alignment_and_images_included_in_r²SCAN_eV": -0.13, "reference_sites_in_r²SCAN": [{"is_this_atom's": true, "share": 0.5, "neighbours": "4 Hf at 2.14 to 2.25 Å", "Bader_charge_e": -1.35, "shift_from_the_mean_eV": 0.24}, {"share": 0.5, "neighbours": "3 Hf at 2.04 to 2.14 Å", "Bader_charge_e": -1.29, "shift_from_the_mean_eV": -0.24}]}], "structure_in_r²SCAN": {"shape": "One Si lies 0.52 Å from a 7-fold site of Hf, with 4 O at 1.65 to 1.72 Å. One Si lies on a 7-fold site of Hf, with 5 O at 1.72 to 1.91 Å. Those two atoms are 4.17 Å apart.", "largest_force_eV_per_Å": 0.03, "triplet_above_the_closed_shell_at_this_structure_and_k_point_eV": 4.7, "nearest_and_most_shifted_atoms": {"columns": "atom, x, y and z (Å from the defect's middle), Bader charge (e), and initial-state shift (eV; Hf 4f, O 1s and Si 2p) from its own site in the perfect crystal, or for one of the defect's own atoms from its reference", "rows": ["Si1 0.375 1.505 -1.392 +3.16 -0.20", "Si2 -0.375 -1.505 1.392 +3.18 +0.13", "O3 1.667 0.513 -1.144 -1.46 +0.55", "O4 0.949 2.875 -2.133 -1.50 +0.59", "O5 -0.691 0.555 -2.267 -1.52 +0.14", "O6 0.459 2.052 0.234 -1.47 +0.66", "O7 0.431 -2.768 0.538 -1.48 +0.20", "O8 -1.265 -0.539 0.233 -1.46 -0.47", "O9 1.016 -0.399 1.516 -1.43 +0.20", "O10 0.168 -2.046 3.009 -1.41 +0.25", "O11 -1.913 -2.452 2.021 -1.45 -0.12", "O12 -1.690 0.175 2.571 -1.31 -0.43", "O13 -1.859 2.748 -0.304 -1.32 -0.70", "O14 -1.920 -2.801 -0.687 -1.27 -0.85", "O15 -1.449 2.861 -3.206 -1.29 -0.65", "Hf16 2.290 1.090 0.829 +2.65 +0.46"]}, "references": {"Si_Hf(0)": "One Si lies 0.52 Å from a 7-fold site of Hf, with 4 O at 1.64 to 1.73 Å."}, "primitive_cell_Å": ["5.1136 0.0000 -0.0068", "0.0000 5.1816 0.0000", "-0.8647 0.0000 5.2237"], "supercell_matrix": [[-1, 2, -1], [1, 2, 1], [2, -1, -1]], "nearest_image_Å": 12.4}, "run_times": ["r²SCAN relaxation in VASP, with core levels and a triplet's single point, 2 runs (144 atoms): 533 to 907 s each on 16 vCPUs (AMD EPYC, Intel Xeon).", "r²SCAN relaxation of the perfect cell in VASP, with core levels and Bader charges (144 atoms): 341 s on 16 vCPUs (AMD EPYC).", "r²SCAN single point in VASP, and its Bader charges in critic2, 3 runs (144 atoms): 196 to 274 s each on 16 vCPUs (AMD EPYC, Intel Xeon).", "r²SCAN single points without a core hole and with each, in VASP, from a semilocal warm-up, 3 runs (144 atoms): 379 to 898 s each on 16 vCPUs (AMD EPYC, Intel Xeon).", "HSE06 single point without a core hole, in VASP, from a semilocal warm-up, 3 runs (144 atoms): 1,096 to 2,164 s each on 16 vCPUs (AMD EPYC, Intel Xeon).", "HSE06 single point with a core hole, in VASP, from a semilocal warm-up, 6 runs (144 atoms): 1,254 to 2,163 s each on 16 vCPUs (AMD EPYC, Intel Xeon).", "PBEsol single points without a core hole and with each, in VASP, from a semilocal warm-up, 3 runs (144 atoms): 199 to 549 s each on 16 vCPUs (AMD EPYC).", "PBEsol single point without a core hole, in VASP, from a semilocal warm-up (144 atoms): 222 s on 16 vCPUs (AMD EPYC)."]}